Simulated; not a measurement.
{"formula": "Tl3AsSe3", "space_group": "R3m", "property": "relaxed structure and ground state", "method": {"name": "r²SCAN", "program": "VASP 6.6.1", "in_general": "The crystal is relaxed with density functional theory in VASP, a plane-wave PAW code, using r²SCAN, a meta-GGA functional, with spin. DFT starts from a learned potential's guess (PET-MAD or PET-OMat) where that lies near the starting structure, and from the starting structure too where the guess goes far. A few collinear magnetic orders are tried wherever a moment survives, and the relaxation keeps the starting symmetry unless such an order lowers it. All this is at 0 K, for perfectly ordered crystals, without zero-point energy, spin–orbit coupling, a Hubbard U or long-range dispersion forces. VASP gives the energies, forces and stresses, and our own optimiser moves the atoms and the cell, with the stress corrected for the finite cutoff.", "caveats": ["Spin–orbit coupling, which is left out, may narrow this gap. In our tests on 202 insulators with thallium, pooled over methods from PBE and r²SCAN to hybrids and G₀W₀, it took 0.15 eV off the gap in the median, and up to 1.0."]}, "structure": {"cell": {"a": 10.077, "c": 7.193}, "sites": [["Tl", "9b", 0.1316, 0.8684, 0], ["As", "3a", 0, 0, 0.5851], ["Se", "9b", 0.1241, 0.8759, 0.4407]], "relaxed_in": "r²SCAN", "starting_structure": "a calculated one from the Materials Project", "before_relaxation": {"space_group": "R3m", "cell": {"a": 10.11, "c": 7.133}, "sites": [["Tl", "9b", 0.1321, 0.8679, 0], ["As", "3a", 0, 0, 0.5914], ["Se", "9b", 0.1235, 0.8765, 0.4455]]}}, "values": {"volume_Å3_per_atom": 30.12, "density_g_per_cm3": 7.28, "formation_energy_eV_per_atom": -0.385, "cohesive_energy_eV_per_atom": 2.77, "band_gap_eV": 1.01, "least_direct_gap_eV": 1.01, "magnetic_order": "none"}, "notes_on_the_results": {"notes": ["Relaxed Tl₃AsSe₃: space group R3m, 7 atoms in the primitive cell, 30.12 Å³ per atom, 7.28 g/cm³", "Neighbours: Tl has 5 Se (3 at 3.17 and 2 at 3.59 Å) [1 more Se at 4.03 Å]. As has 3 Se at 2.40 Å [AsSe₃ trigonal pyramid]. Se has 1 As at 2.40 Å and 5 Tl (3 at 3.17 and 2 at 3.59 Å). The shortest Tl–As distance is 3.77 Å and Tl–Tl 3.92 Å.", "Formation energy: −0.385 eV per atom, from hcp Tl (space group P6_3/mmc), black As (space group Cmce, not its usual form) and trigonal Se (space group P3_121).", "Magnetism: no moments survive from a start with parallel spins.", "Band gap (r²SCAN): 1.01 eV, direct, at the zone-boundary point k = (0, 1, 0.5). Spin–orbit coupling, which is left out, may narrow this gap. In our tests on 202 insulators with thallium, pooled over methods from PBE and r²SCAN to hybrids and G₀W₀, it took 0.15 eV off the gap in the median, and up to 1.0. Here k is in the reciprocal axes of the conventional cell."]}, "run_times": {"this_calculation": ["VASP, r²SCAN single point (7 atoms, 3×3×3 k-mesh, spin-polarised, light settings): 99 s on 4 vCPUs (Intel Xeon).", "The learned potential PET-OMat, finite-difference Hessian to precondition DFT's relaxation, 2 runs (7 atoms): 9 to 11 s each on 4 vCPUs (AMD EPYC).", "VASP, r²SCAN relaxation (7 atoms, 3×3×3 k-mesh, 4 steps): 2.7 min on 4 vCPUs (Intel Xeon).", "VASP, r²SCAN relaxation (7 atoms, 5×5×5 k-mesh, 4 steps): 3.4 min on 16 vCPUs (Intel Xeon).", "VASP, r²SCAN single point with band energies (7 atoms, 54 k-points, bands at 53 k-points): 3.4 min on 4 vCPUs (Intel Xeon).", "Together these used 86 vCPU-minutes."]}}